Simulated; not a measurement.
{"material": "amorphous Zr₆₂Nb₂₂P₁₀Si₆", "family": "amorphous metals", "design": {"base": "Zr", "second": "P", "second_percent": 10, "third": "Si", "third_percent": 6, "fourth": "Nb", "fourth_percent": 22}, "nominal_atomic_percent": {"Nb": 22.0, "P": 10.0, "Si": 6.0, "Zr": 62.0}, "method": "One cell of this glass, which learned potentials quenched from the melt and DFT then relaxed. One cell's values scatter about the glass's. So fast a quench leaves more disorder than a real glass has, and the composition may really crystallise or unmix. VASP then calculated the cells in r²SCAN at one k-point, without spin. A cell counts as relaxed if no force is over 0.15 eV/Å. For the moduli, our DFT code relaxed the atoms of this cell further, to a tolerance of 0.01 eV/Å, in r²SCAN at one k-point, at VASP's volume and with spin treated as in VASP. No atom moved by more than 0.05 Å. Our DFT code then relaxed the atoms again under each of six strains, at ±1%. A cell gives no moduli if an atom then moves by over 0.15 Å. One k-point is coarse for a metal, so a finer mesh could move the moduli either way. The moduli are Voigt's averages, an upper bound. Neighbours are counted within the mean of their solid-angle shells (but within 0.4 Å of the sum of their covalent radii for a pair of B or P with B, Si, P or Ge), and their means are over the atoms. The mean bond length averages each kind of bond's median. The formation energy is from the elements' crystals and molecules, whose runs had their own cutoff and k-meshes, with no correction.", "check_against_measurements": {"summary": "Against measurements on amorphous metals, this method's mean error, and its root-mean-square error in a change, were: density 3% high and 9% (31 cases); Young's modulus 9% low and 17% (58 cases, and 2 with no value). Over amorphous materials of all sorts, they were 1% high and 2% for 50 bond lengths, and 1% high and 13% for 53 coordination numbers. No formation energy or thermal conductivity was compared. Magnetisations were compared almost only for alloys rich in Fe, Co and Ni. The spins start parallel, so a dilute alloy can keep a moment here and really be no ferromagnet, as Co₄₅Y₅₅ did, with 0.12 T. Moduli for which DFT relaxed the atoms under strain, as here, weren't compared with measurements. In those that were, a learned potential proposed how the atoms shift, which relaxes them less fully, and so gives stiffer values. So this record's method is probably further below measured moduli, on average, than that comparison shows.", "properties": {"density": {"bar": "missed, with an error in a change of 9%, against a bar of 5.5% and 80% for predicting no change", "least_change_taken_as_resolved": "10%"}, "Young's modulus": {"bar": "unchecked", "least_change_taken_as_resolved": "22%"}}}, "atoms_in_the_cell": {"Nb": 22, "P": 10, "Si": 6, "Zr": 62}, "density_g_per_cm3": 6.641, "youngs_modulus_gpa": 86.677, "mean_coordination": 12.12, "mean_bond_length_angstrom": 3.087, "formation_energy_ev_per_atom": -0.316, "bulk_modulus_gpa": 115.074, "shear_modulus_gpa": 31.531, "failures": [], "structure_from_the_learned_potential": {"cubic_cell_side_angstrom": 12.709, "positions_angstrom": {"Nb": [[6.415, 7.86, 11.046], [1.192, 10.173, 1.468], [6.964, 2.737, 12.019], [1.821, 8.705, 11.955], [7.13, 10.511, 12.328], [2.924, 3.598, 1.072], [2.29, 5.986, 0.291], [6.025, 6.321, 5.768], [3.313, 6.145, 4.942], [7.196, 1.882, 7.313], [7.883, 5.642, 11.357], [8.433, 1.928, 1.883], [12.464, 4.492, 0.197], [7.572, 6.756, 3.758], [4.451, 1.232, 7.132], [9.193, 1.314, 9.804], [7.557, 3.564, 4.046], [5.956, 11.221, 7.075], [12.166, 1.892, 4.981], [3.737, 11.122, 5.881], [10.861, 5.744, 10.595], [2.416, 10.772, 3.658]], "P": [[10.525, 4.979, 8.115], [4.122, 7.71, 12.421], [11.53, 9.71, 2.226], [0.044, 2.437, 7.43], [3.279, 3.737, 3.674], [0.633, 6.282, 11.126], [11.295, 12.136, 6.151], [9.999, 3.067, 4.434], [10.041, 7.15, 4.636], [7.788, 11.032, 5.23]], "Si": [[2.572, 8.671, 5.076], [8.366, 0.497, 12.215], [4.854, 11.542, 3.296], [10.026, 5.979, 0.327], [0.236, 12.609, 1.023], [4.685, 11.938, 11.822]], "Zr": [[2.386, 4.203, 10.8], [6.164, 6.259, 8.714], [6.439, 0.586, 4.758], [11.222, 7.419, 6.973], [1.083, 5.181, 3.016], [11.604, 2.949, 9.819], [9.455, 11.242, 10.578], [9.515, 8.099, 2.114], [2.026, 1.961, 9.085], [1.872, 11.768, 11.485], [4.128, 1.835, 11.72], [2.024, 3.406, 5.989], [5.318, 3.122, 9.398], [7.185, 9.777, 9.118], [4.877, 5.623, 2.741], [11.129, 0.641, 11.842], [12.668, 8.018, 3.974], [6.427, 7.794, 1.174], [8.96, 7.17, 8.909], [4.344, 10.087, 1.016], [3.049, 0.156, 1.407], [4.367, 9.687, 10.435], [8.77, 12.119, 7.392], [9.736, 3.338, 12.291], [3.685, 12.165, 8.986], [12.168, 8.236, 9.907], [12.406, 11.915, 3.669], [9.364, 8.362, 11.691], [1.4, 7.045, 6.835], [10.494, 9.95, 8.043], [1.441, 0.22, 6.463], [7.916, 8.536, 6.249], [10.501, 5.106, 2.847], [3.021, 7.008, 9.935], [12.022, 12.658, 8.839], [10.229, 9.992, 4.736], [8.757, 5.181, 6.12], [9.762, 11.604, 1.413], [1.654, 9.946, 9.006], [1.029, 1.956, 12.183], [2.763, 7.881, 2.345], [5.223, 3.582, 5.6], [3.533, 1.082, 4.337], [10.112, 2.28, 7.028], [5.431, 2.697, 2.178], [7.658, 4.963, 1.429], [11.248, 1.988, 2.083], [4.285, 8.521, 7.362], [0.457, 10.052, 6.265], [0.514, 5.024, 8.588], [8.384, 3.894, 9.241], [6.273, 0.071, 1.218], [3.613, 5.107, 7.76], [7.357, 10.362, 2.762], [11.871, 10.364, 12.118], [11.912, 4.74, 5.691], [1.238, 2.023, 2.864], [5.064, 5.138, 12.113], [12.294, 7.428, 0.722], [5.16, 8.828, 4.246], [6.563, 0.182, 10.016], [9.432, 0.405, 4.326]]}}, "structure_relaxed_by_dft": {"cubic_cell_side_angstrom": 12.693, "positions_angstrom": {"Nb": [[6.421, 7.88, 11.121], [1.138, 10.156, 1.478], [6.997, 2.759, 11.941], [1.834, 8.735, 11.963], [7.11, 10.446, 12.335], [2.88, 3.561, 1.065], [2.272, 5.984, 0.302], [6.105, 6.206, 5.72], [3.387, 6.105, 5.011], [7.239, 1.989, 7.219], [7.877, 5.634, 11.326], [8.35, 1.787, 1.84], [12.447, 4.46, 0.22], [7.59, 6.814, 3.766], [4.53, 1.134, 7.139], [9.117, 1.322, 9.775], [7.565, 3.657, 4.026], [5.927, 11.195, 7.08], [12.148, 1.925, 4.979], [3.701, 11.087, 5.919], [10.868, 5.715, 10.602], [2.379, 10.701, 3.59]], "P": [[10.567, 4.965, 8.093], [4.114, 7.675, 12.422], [11.472, 9.706, 2.296], [0.081, 2.379, 7.463], [3.279, 3.664, 3.694], [0.629, 6.288, 11.115], [11.246, 12.132, 6.161], [9.981, 3.158, 4.552], [10.036, 7.205, 4.627], [7.729, 11.04, 5.2]], "Si": [[2.598, 8.661, 5.111], [8.301, 0.414, 12.168], [4.82, 11.488, 3.269], [10.041, 5.99, 0.351], [0.153, 12.63, 1.065], [4.629, 11.93, 11.763]], "Zr": [[2.363, 4.218, 10.821], [6.187, 6.302, 8.735], [6.411, 0.623, 4.637], [11.248, 7.467, 6.981], [1.07, 5.143, 2.984], [11.585, 2.961, 9.823], [9.442, 11.198, 10.557], [9.463, 8.126, 2.032], [2.156, 2.052, 8.999], [1.842, 11.712, 11.421], [4.111, 1.866, 11.682], [2.027, 3.38, 5.98], [5.415, 3.147, 9.433], [7.168, 9.745, 9.092], [4.873, 5.594, 2.793], [11.063, 0.668, 11.811], [12.641, 7.981, 3.965], [6.394, 7.81, 1.27], [8.973, 7.172, 8.905], [4.304, 10.059, 0.961], [2.978, 0.141, 1.371], [4.341, 9.652, 10.386], [8.708, 12.089, 7.352], [9.721, 3.367, 12.257], [3.622, 12.159, 8.995], [12.123, 8.257, 9.917], [12.386, 11.921, 3.703], [9.426, 8.359, 11.631], [1.426, 6.958, 6.756], [10.455, 9.946, 8.054], [1.465, 0.177, 6.489], [7.946, 8.552, 6.273], [10.492, 5.162, 2.899], [3.04, 6.974, 9.901], [12.045, 12.582, 8.922], [10.167, 10.014, 4.703], [8.829, 5.237, 6.116], [9.791, 11.615, 1.39], [1.651, 9.862, 8.917], [1.006, 1.883, 12.083], [2.759, 7.856, 2.362], [5.21, 3.475, 5.58], [3.478, 1.023, 4.279], [10.129, 2.258, 7.07], [5.473, 2.699, 2.174], [7.649, 4.993, 1.409], [11.106, 2.057, 2.151], [4.316, 8.518, 7.372], [0.425, 10.039, 6.223], [0.576, 4.981, 8.608], [8.435, 3.919, 9.217], [6.177, 0.071, 1.154], [3.656, 5.043, 7.764], [7.358, 10.425, 2.714], [11.865, 10.41, 12.049], [11.948, 4.736, 5.715], [1.189, 1.978, 2.801], [5.053, 5.106, 12.163], [12.327, 7.417, 0.755], [5.151, 8.81, 4.23], [6.504, 0.178, 9.956], [9.406, 0.502, 4.391]]}}, "run_times": ["tight r²SCAN relaxation in our DFT code, 6 runs (100 atoms): 39 to 143 s each on 16 vCPUs (AMD EPYC, Intel Xeon).", "r²SCAN relaxations in our DFT code at a strain of each sign, 18 runs (100 atoms): 49 to 196 s each on 16 vCPUs (AMD EPYC, Intel Xeon)."]}